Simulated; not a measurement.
{"formula": "Sc4SiC2Bi", "space_group": "P-6m2", "property": "electric field gradients and quadrupole couplings", "method": {"name": "r²SCAN", "program": "dft", "known_error": "In our tests on 74 crystals, 83 quadrupole couplings of various elements lay typically 10% from the measured ones, and within 25% four times in five, though small ones can be far off."}, "notes": ["The gradients are for atoms at rest. Vzz is the tensor's principal value of largest size. A coupling is the size of eQVzz/h, for the isotope's tabulated quadrupole moment Q (Stone, IAEA, INDC(NDS)-0833, 2021, and for Bi arXiv:2503.19488). A site's number counts its element's sites in the structure's order. The gradients are calculated with harder PAW data than usual, which can change the gradients at elements other than Bi by about a tenth.", "Spin–orbit coupling is left out, which can move the gradients at and beside Bi. In our tests it moved some heavy elements' by next to nothing, and Bi's in Bi₂Se₃ by over half."], "caution": "Some of these results are doubtful; see the notes after them.", "structure": {"cell": {"a": 3.39, "c": 14.165}, "sites": [["Sc", "2g", 0, 0, 0.32], ["Sc", "2h", "1/3", "2/3", 0.1491], ["Si", "1a", 0, 0, 0], ["C", "2i", "2/3", "1/3", 0.2408], ["Bi", "1d", "1/3", "2/3", 0.5]], "relaxed_in": "r²SCAN", "starting_structure": "a calculated one from the Open Quantum Materials Database"}, "values": {"sites": {"Sc1": {"Vzz_1e21_V_per_m2": 2.64, "asymmetry": 0.0, "isotope": "45Sc", "quadrupole_coupling_size_MHz": 14.1, "highest_NQR_line_MHz": 3.01}, "Sc2": {"Vzz_1e21_V_per_m2": -0.42, "asymmetry": 0.0, "isotope": "45Sc", "quadrupole_coupling_size_MHz": 2.22, "highest_NQR_line_MHz": 0.477}, "Si": {"Vzz_1e21_V_per_m2": -9.39, "asymmetry": 0.0}, "C": {"Vzz_1e21_V_per_m2": 0.5, "asymmetry": 0.0}, "Bi": {"Vzz_1e21_V_per_m2": -82.8, "asymmetry": 0.0, "Vzz_axis": "along c", "isotope": "209Bi", "quadrupole_coupling_size_MHz": 845, "highest_NQR_line_MHz": 141}}}, "ground_state": {"method": "r²SCAN", "program": "dft", "energy_above_hull_meV_per_atom": 47, "magnetic_order": "none"}, "notes_on_the_results": {"notes": ["By Löwdin's projections, Bi's p orbital along the axis of Vzz holds 1.47 electrons, and the two across it 1.07 each on average. These counts move charge from anions to cations, so they compare only between sites with like neighbours, and to about 0.03 electron. In our tests such counts followed large changes of a gradient, but not always those of about 10%.", "At Sc1, Sc2, Si and C, a coarser mesh of k-points may change the gradient by up to a quarter, or by 0.04 × 10²¹ V/m² where it is small."]}, "run_times": {"this_property": ["r²SCAN single point with electric field gradients (8 atoms, 3,456 k-points, 800 eV cutoff): 35 s on 16 vCPUs (AMD EPYC).", "r²SCAN single point with electric field gradients (8 atoms, 1,805 k-points, 800 eV cutoff): 58 s on 4 vCPUs (AMD EPYC).", "r²SCAN single point (8 atoms, 900 k-points): 20 s on 4 vCPUs (AMD EPYC).", "Together these used 15 vCPU-minutes."]}}